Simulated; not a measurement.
{"property": "hyperfine couplings of a paramagnetic defect, as ESR and ENDOR would see them", "host": "orthorhombic Si₂N₂O", "formula": "Si2N2O", "defect": "F on a site of O next to a vacancy of Si", "symbol": "F_O–v_Si", "charge": -2, "spin_S": "1/2", "method": "Every coupling is calculated by DFT, and not measured, in the plane-wave PAW program VASP 6.6.1 (a patched build), with the tensors as in Szász, Hornos, Marsman and Gali (Phys. Rev. B 88, 075202). Each is under its method's name: the screened hybrid HSE06; DD-PBE0, an unscreened hybrid with a share of 1/ε∞ = 0.311 of exact exchange (with ε∞ from r²SCAN in our DFT code); the meta-GGA r²SCAN; or the GGA PBEsol. With less exact exchange a trapped carrier tends to spread further. The cell has 160 sites, on r²SCAN's lattice from our DFT code, with the Γ point alone, a cutoff of 400 eV and the PAW files F, N, O and Si_GW. The starting structure and the spin came from an earlier search over sites, shapes and spins, in r²SCAN and HSE06 in our DFT code. HSE06 relaxed it at that spin, aiming at forces under 0.05 eV/Å. Each method was then made self-consistent at that one structure and spin, from HSE06's orbitals. The contact term includes VASP's perturbative term for the core's polarisation at F, N and O, which VASP finds with a GGA's potential in every method. It leaves out the frozen core's polarisation at Si. The calculation is scalar-relativistic, with no spin–orbit coupling, and so has no g shift and no orbital term. It has no vibrations either. Nuclear spins, moments and abundances are from EasySpin's table, after Stone (IAEA INDC(NDS)-0658 and 0650).", "lab_check": "For nuclei other than transition-metal guests' own, the method passed its check against 73 measured couplings of 45 centres: HSE06's median error in a coupling's size was 7%, with 65 within 30%. DD-PBE0's was 7%, r²SCAN's 10% and PBEsol's 19%. HSE06's median error in 16 measured quadrupole couplings' sizes was 8%, and 58 of 71 centres had the point group of their source's model. Signs weren't checked, and many of the measured values were read from abstracts or from others' tables. Another 8 measured centres have no finished calculation.", "known_error": "In tests in HSE06 on a few centres, the largest coupling of the atom with the most spin changed by up to 7% in a cell twice as large (5 centres, in SiC, AlN, Si₃N₄ and HfO₂), by up to 3% with a higher cutoff and finer grids (9 centres), and by under 1% when relaxed further (10). In the first two of those tests, weaker couplings changed by up to 11% and 6%. All of those were at the Γ point. For five more centres in smaller cells of InGaZnO₄, In₂O₃ and ZnO, three of them at a mean-value point, the higher cutoff and finer grids changed none by over 4%. In narrower gaps the spin reaches further, and the errors are larger: for Se⁺ in Si, in PBEsol, 512 sites on a mesh changed the nearest Si's coupling by about 20%, and a weaker one by over a factor of two. Each PAW file was tested on a few small radicals or free ions, against all-electron X2C in PySCF in the same functional, with the coupling's operator by our own code. Each isotope below has VASP's error in a for the worst test with s-like spin, and for the worst with pure p or d spin, whose a comes from polarisation alone, where there was such a test. Those errors are percentages of the all-electron HSE06 value, and a positive one lies on the side away from zero. With p or d spin, much of r²SCAN's and PBEsol's difference from HSE06 in a is this error in the core's treatment, so b and the atoms' spins compare the functionals more fairly. The field gradients weren't tested in that way. Quadrupole couplings of B, Zn, Ga, Ge and In may be somewhat off. Searching 61 defects again, with three times the random moves, found a lower state at 7 of their 183 stable charges (4%).", "definitions": "Couplings are for H = S·A·I, with the state's whole spin S, and include the sign of the isotope's magnetic moment. The isotropic part a is the contact term. The axial part b is half of the dipolar principal value of largest size, so an axial tensor has a + 2b along its axis and a − b across it. At g = 2, 28.0 MHz splits a line by 1 mT. Vzz is the electric field gradient's principal value of largest size, and η is |Vxx − Vyy|/|Vzz|. In the methods other than HSE06, b and Vzz are from the principal values whose axes lie nearest to HSE06's. An atom's spin is the net spin, in electrons, of all the space that is nearer to it than to any other atom, so a vacancy's is shared among its neighbours. The parts by angular momentum are those within its PAW sphere, which misses much of a diffuse orbital and can take in some of a neighbour's. Places are in Å from the defect's middle. They and the axes are in the Cartesian frame of the primitive cell below. A small v is a vacancy.", "structure_in_HSE06": {"in_words": "One F lies on a 2-fold site of O, with 1 Si at 1.58 Å. A 4-fold site of Si is empty, 1.80 Å from the F.", "atoms_as_element_x_y_z_spin": ["F 0.86 0.22 0.14 0.00", "Si 2.36 -0.20 -0.14 0.00", "N -1.13 -1.87 0.56 0.06", "N -2.01 1.08 0.59 0.03", "N -1.13 -0.34 -2.03 0.78"]}, "spin_on_all_atoms_by_element": {"HSE06": {"F": 0.0, "N": 0.97, "O": 0.0, "Si": 0.03}, "DD-PBE0": {"F": 0.0, "N": 0.97, "O": 0.0, "Si": 0.03}, "r²SCAN": {"F": 0.0, "N": 0.97, "O": 0.0, "Si": 0.02}, "PBEsol": {"F": 0.0, "N": 0.95, "O": 0.01, "Si": 0.04}}, "isotopes": {"¹⁹F": {"I": "1/2", "γ/2π_MHz/T": 40.078, "natural_abundance_percent": 100.0, "tests_on_radicals": {"with s-like spin": {"all_electron_a_in_HSE06_MHz": 999, "VASP's_error_percent": {"HSE06": -1, "r²SCAN": 7, "PBEsol": 0}}, "with pure p spin": {"all_electron_a_in_HSE06_MHz": 153, "VASP's_error_percent": {"HSE06": 32, "r²SCAN": 205, "PBEsol": 59}}, "VASP's_error_in_b_in_HSE06_percent": 1}}, "¹⁴N": {"I": "1", "γ/2π_MHz/T": 3.078, "Q_barn": 0.02044, "natural_abundance_percent": 99.632, "tests_on_radicals": {"with s-like spin": {"all_electron_a_in_HSE06_MHz": 127, "VASP's_error_percent": {"HSE06": 2, "r²SCAN": 13, "PBEsol": 5}}, "with pure p spin": {"all_electron_a_in_HSE06_MHz": 26.2, "VASP's_error_percent": {"HSE06": 6, "r²SCAN": 67, "PBEsol": 22}}, "VASP's_error_in_b_in_HSE06_percent": 3}}, "²⁹Si": {"I": "1/2", "γ/2π_MHz/T": -8.465, "natural_abundance_percent": 4.6832, "tests_on_radicals": {"with s-like spin": {"all_electron_a_in_HSE06_MHz": -416, "VASP's_error_percent": {"HSE06": 1, "r²SCAN": -5, "PBEsol": 2}}, "with pure p spin": {"all_electron_a_in_HSE06_MHz": -145, "VASP's_error_percent": {"HSE06": 3, "r²SCAN": -15, "PBEsol": 8}}, "VASP's_error_in_b_in_HSE06_percent": -1}}, "¹⁷O": {"I": "5/2", "γ/2π_MHz/T": -5.774, "Q_barn": -0.0256, "natural_abundance_percent": 0.038, "tests_on_radicals": {"with s-like spin": {"all_electron_a_in_HSE06_MHz": -275, "VASP's_error_percent": {"HSE06": 3, "r²SCAN": 15, "PBEsol": 6}}, "with pure p spin": {"all_electron_a_in_HSE06_MHz": -58.8, "VASP's_error_percent": {"HSE06": 5, "r²SCAN": 69, "PBEsol": 19}}, "VASP's_error_in_b_in_HSE06_percent": 2}}}, "about_the_shells": "No symmetry was imposed on the runs. The approximate point group has those of the crystal's operations that keep the nearby atoms within 0.07 Å (0.2 Å in a flexible network, if its bonds match), and the main spins and their couplings within 15%, in HSE06 or on a mesh if one was run. Spins and tensors are averaged over it, since the supercell and its k-point often have less symmetry than the defect. Where they split like nuclei by more than that, the group found is too low. A shell is the nuclei of one element that lie about as far from the defect's middle and whose principal values match within about 5% of the largest, by symmetry or by chance. Its values are their mean, and its place, neighbours and axis are those of one of them. Only the defect's own atoms, those with the most spin and the most strongly coupled are given, and none that lies nearly as close to the defect's image in the next cell. The values are for one frozen structure, whose spin can be gathered on fewer atoms than ESR finds. A real centre that hops or tunnels between like distortions shows their average, and one on another of the host's sites may differ.", "approximate_point_group": "C1", "shells": [{"nucleus": "¹⁹F", "count": 1, "role": "the defect's own", "place_Å": "0.86 0.22 0.14", "from_the_nearest_atom_with_the_most_spin_Å": 3.0, "neighbours": "1 Si at 1.58 Å", "spin_on_each_atom": {"HSE06": 0.001, "DD-PBE0": 0.001, "r²SCAN": 0.001, "PBEsol": 0.001}, "spin_in_its_sphere_in_HSE06": {"p": 0.001}, "isotropic_a_MHz": {"HSE06": -7.13, "DD-PBE0": -5.84, "r²SCAN": -8.58, "PBEsol": -8.34}, "core's_part_of_a_in_HSE06_MHz": -1.26, "axial_b_MHz": {"HSE06": 3.64, "DD-PBE0": 3.85, "r²SCAN": 3.29, "PBEsol": 2.45}, "principal_values_in_HSE06_MHz": [-11.4, -10.1, 0.15], "axis_of_b_in_HSE06": "0.58 0.09 0.81"}, {"nucleus": "¹⁴N", "count": 1, "role": "the one with the most spin in HSE06", "place_Å": "-1.13 -0.34 -2.03", "neighbours": "2 Si at 1.68 Å", "spin_on_each_atom": {"HSE06": 0.782, "DD-PBE0": 0.809, "r²SCAN": 0.736, "PBEsol": 0.618}, "spin_in_its_sphere_in_HSE06": {"s": 0.028, "p": 0.507}, "isotropic_a_MHz": {"HSE06": 52.3, "DD-PBE0": 54.5, "r²SCAN": 70.2, "PBEsol": 38.5}, "core's_part_of_a_in_HSE06_MHz": -35.9, "axial_b_MHz": {"HSE06": 36.6, "DD-PBE0": 37.7, "r²SCAN": 35.1, "PBEsol": 28.8}, "principal_values_in_HSE06_MHz": [126, 16.4, 15.1], "axis_of_b_in_HSE06": "-0.04 -0.02 1.00", "quadrupole_coupling_eQVzz/h_MHz": {"HSE06": 5.15, "DD-PBE0": 5.34, "r²SCAN": 4.74, "PBEsol": 3.82}, "η_in_HSE06": 0.67}, {"nucleus": "²⁹Si", "count": 2, "place_Å": "-0.84 -1.92 -2.52", "from_the_nearest_atom_with_the_most_spin_Å": 1.68, "neighbours": "1 O at 1.63 Å and 3 N at 1.68 to 1.76 Å", "spin_on_each_atom": {"HSE06": 0.007, "DD-PBE0": 0.007, "r²SCAN": 0.003, "PBEsol": 0.008}, "spin_in_its_sphere_in_HSE06": {"s": -0.004, "p": -0.004, "d": 0.011}, "isotropic_a_MHz": {"HSE06": 31.9, "DD-PBE0": 33.6, "r²SCAN": 32.3, "PBEsol": 23.4}, "axial_b_MHz": {"HSE06": -2.47, "DD-PBE0": -2.53, "r²SCAN": -2.18, "PBEsol": -2.07}, "principal_values_in_HSE06_MHz": [34.8, 33.9, 26.9], "axis_of_b_in_HSE06": "0.00 0.98 -0.20"}, {"nucleus": "¹⁴N", "count": 1, "place_Å": "-1.13 -1.87 0.56", "from_the_nearest_atom_with_the_most_spin_Å": 3.0, "neighbours": "2 Si at 1.62 to 1.63 Å", "spin_on_each_atom": {"HSE06": 0.064, "DD-PBE0": 0.051, "r²SCAN": 0.09, "PBEsol": 0.132}, "spin_in_its_sphere_in_HSE06": {"s": 0.007, "p": 0.044}, "isotropic_a_MHz": {"HSE06": 18.0, "DD-PBE0": 16.1, "r²SCAN": 23.0, "PBEsol": 24.6}, "core's_part_of_a_in_HSE06_MHz": -2.79, "axial_b_MHz": {"HSE06": 3.17, "DD-PBE0": 2.6, "r²SCAN": 4.28, "PBEsol": 5.82}, "principal_values_in_HSE06_MHz": [24.3, 14.9, 14.7], "axis_of_b_in_HSE06": "0.17 0.71 -0.68", "quadrupole_coupling_eQVzz/h_MHz": {"HSE06": -1.16, "DD-PBE0": -1.14, "r²SCAN": -1.13, "PBEsol": -1.26}, "η_in_HSE06": 0.84}, {"nucleus": "¹⁴N", "count": 1, "place_Å": "-1.20 -1.77 -4.24", "from_the_nearest_atom_with_the_most_spin_Å": 2.63, "neighbours": "3 Si at 1.72 to 1.76 Å", "spin_on_each_atom": {"HSE06": 0.048, "DD-PBE0": 0.046, "r²SCAN": 0.051, "PBEsol": 0.057}, "spin_in_its_sphere_in_HSE06": {"s": 0.004, "p": 0.034}, "isotropic_a_MHz": {"HSE06": 9.02, "DD-PBE0": 9.5, "r²SCAN": 9.72, "PBEsol": 7.22}, "core's_part_of_a_in_HSE06_MHz": -2.5, "axial_b_MHz": {"HSE06": 2.82, "DD-PBE0": 2.72, "r²SCAN": 2.99, "PBEsol": 3.05}, "principal_values_in_HSE06_MHz": [14.7, 6.25, 6.15], "axis_of_b_in_HSE06": "-0.22 0.55 0.81", "quadrupole_coupling_eQVzz/h_MHz": {"HSE06": -2.19, "DD-PBE0": -2.23, "r²SCAN": -2.06, "PBEsol": -1.95}, "η_in_HSE06": 0.07}, {"nucleus": "¹⁴N", "count": 1, "place_Å": "-2.01 1.08 0.59", "from_the_nearest_atom_with_the_most_spin_Å": 3.11, "neighbours": "2 Si at 1.62 Å", "spin_on_each_atom": {"HSE06": 0.031, "DD-PBE0": 0.026, "r²SCAN": 0.042, "PBEsol": 0.066}, "spin_in_its_sphere_in_HSE06": {"s": 0.003, "p": 0.021}, "isotropic_a_MHz": {"HSE06": 8.23, "DD-PBE0": 7.72, "r²SCAN": 10.3, "PBEsol": 11.2}, "core's_part_of_a_in_HSE06_MHz": -1.35, "axial_b_MHz": {"HSE06": 1.61, "DD-PBE0": 1.39, "r²SCAN": 2.09, "PBEsol": 2.94}, "principal_values_in_HSE06_MHz": [11.4, 6.65, 6.6], "axis_of_b_in_HSE06": "-0.25 0.63 0.73", "quadrupole_coupling_eQVzz/h_MHz": {"HSE06": -0.99, "DD-PBE0": -0.98, "r²SCAN": -0.95, "PBEsol": -1.02}, "η_in_HSE06": 0.98}, {"nucleus": "²⁹Si", "count": 1, "place_Å": "-0.86 -1.85 2.16", "from_the_nearest_atom_with_the_most_spin_Å": 4.46, "neighbours": "3 N at 1.63 to 1.79 Å and 1 O at 1.66 Å", "spin_on_each_atom": {"HSE06": 0.005, "DD-PBE0": 0.004, "r²SCAN": 0.006, "PBEsol": 0.009}, "spin_in_its_sphere_in_HSE06": {"s": 0.001, "p": 0.002, "d": 0.002}, "isotropic_a_MHz": {"HSE06": -7.91, "DD-PBE0": -6.88, "r²SCAN": -9.85, "PBEsol": -13.3}, "axial_b_MHz": {"HSE06": -1.15, "DD-PBE0": -0.98, "r²SCAN": -1.47, "PBEsol": -1.83}, "principal_values_in_HSE06_MHz": [-10.2, -6.81, -6.71], "axis_of_b_in_HSE06": "0.27 0.37 0.89"}, {"nucleus": "¹⁷O", "count": 1, "place_Å": "-3.73 0.57 -2.32", "from_the_nearest_atom_with_the_most_spin_Å": 2.78, "neighbours": "2 Si at 1.61 to 1.63 Å", "spin_on_each_atom": {"HSE06": -0.001, "DD-PBE0": -0.002, "r²SCAN": -0.001, "PBEsol": -0.001}, "isotropic_a_MHz": {"HSE06": 3.33, "DD-PBE0": 3.39, "r²SCAN": 3.61, "PBEsol": 3.23}, "core's_part_of_a_in_HSE06_MHz": -0.02, "axial_b_MHz": {"HSE06": 0.2, "DD-PBE0": 0.2, "r²SCAN": 0.19, "PBEsol": 0.18}, "principal_values_in_HSE06_MHz": [3.72, 3.32, 2.95], "quadrupole_coupling_eQVzz/h_MHz": {"HSE06": -5.43, "DD-PBE0": -5.48, "r²SCAN": -5.16, "PBEsol": -5.06}, "η_in_HSE06": 0.07}], "agreement_between_methods": {"about": "Each is against HSE06. The overlap is 1 − Σ|s − s′|/Σ(|s| + |s′|) over all atoms, and is 1 where their spins are the same. The counts and the mean are over the shells above that have a principal value of 5 MHz or more in HSE06, and the mean is of the changes' sizes, in the principal value whose axis lies nearest to that of HSE06's largest.", "DD-PBE0": {"overlap_of_the_atoms'_spins": 0.97, "shells_with_the_same_sign_of_a": "7 of 7", "same_strongest_shell": true, "mean_change_in_the_largest_principal_value_percent": 8}, "r²SCAN": {"overlap_of_the_atoms'_spins": 0.95, "shells_with_the_same_sign_of_a": "7 of 7", "same_strongest_shell": true, "mean_change_in_the_largest_principal_value_percent": 16}, "PBEsol": {"overlap_of_the_atoms'_spins": 0.84, "shells_with_the_same_sign_of_a": "7 of 7", "same_strongest_shell": true, "mean_change_in_the_largest_principal_value_percent": 34}}, "host_crystal": {"space_group": "Cmc2_1", "primitive_cell_Å": ["0.0000 0.0000 4.8559", "4.4423 2.7505 0.0000", "-4.4423 2.7505 0.0000"], "supercell_matrix": [[-2, 2, 1], [-2, -2, -1], [0, -2, 1]], "nearest_image_Å": 13.5}, "run_times": ["a rough start in PBEsol or PBEsol+U, an HSE06 relaxation, and the couplings in HSE06 and then in the three other methods, in VASP (159 atoms): 7,347 s on 16 vCPUs (Intel Xeon)."]}